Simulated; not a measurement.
{"formula": "Ca2RhGa", "space_group": "P2_1/m", "property": "Bader charges", "method": {"name": "r²SCAN, with Bader's analysis of the density", "program": "our DFT code", "known_error": "In our tests on over 100 crystals, our DFT code's and VASP's mean charges of an element differed by 0.01 e in the median, and by about 0.3 e at most, in perchlorates, where our DFT code's match a calculation with all the electrons."}, "notes": ["A Bader charge is not an oxidation state: in a salt it's usually smaller, and in an alloy it also counts how the atoms share the space.", "Our own script averages the atoms' charges, and gives any maximum of the density on a bond between two like atoms of a non-metal or metalloid to those atoms.", "Electrons between the atoms, as in an electride, count as an atom's unless the density has a maximum there."], "values": {"mean_charges_e": {"Ca": 1.33, "Rh": -1.86, "Ga": -0.79}, "mean_basin_volumes_Å3": {"Ca": 15.8, "Rh": 36.5, "Ga": 30.1}}, "structure": {"cell": {"a": 5.868, "b": 4.176, "c": 8.408, "beta": 107.7}, "sites": [["Ca", "2e", 0.2024, 0.25, 0.4259], ["Ca", "2e", 0.7275, 0.25, 0.9312], ["Rh", "2e", 0.1671, 0.25, 0.7777], ["Ga", "2e", 0.6572, 0.25, 0.2779]], "relaxed_in": "r²SCAN", "starting_structure": "a calculated one from the Alexandria database"}, "ground_state": {"method": "r²SCAN", "program": "our DFT code", "energy_above_hull_meV_per_atom": 39, "magnetic_order": "none"}, "run_times": {"this_property": ["Our DFT code, r²SCAN single point with Bader charges (8 atoms, 420 k-points): 12 s on 16 vCPUs (AMD EPYC)."]}}